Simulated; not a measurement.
{"formula": "CoRh6Ga5", "space_group": "Immm", "property": "Bader charges", "method": {"name": "r²SCAN, with Bader's analysis of the density", "program": "our DFT code", "known_error": "In our tests on over 100 crystals, our DFT code's and VASP's mean charges of an element differed by 0.01 e in the median, and by about 0.3 e at most, in perchlorates, where our DFT code's match a calculation with all the electrons."}, "notes": ["A Bader charge is not an oxidation state: in a salt it's usually smaller, and in an alloy it also counts how the atoms share the space.", "Our own script averages the atoms' charges, and gives any maximum of the density on a bond between two like atoms of a non-metal or metalloid to those atoms.", "Electrons between the atoms, as in an electride, count as an atom's unless the density has a maximum there.", "The remaining notes are on the crystal's structure and ground state.", "r²SCAN can give a metal moments that are too large, or that the real one lacks, and can choose the wrong order."], "caution": "The crystal's structure or ground state is in some doubt; see the notes after the results.", "structure": {"cell": {"a": 4.227, "b": 5.989, "c": 12.694}, "sites": [["Co", "2a", 0, 0, 0], ["Rh", "4h", 0, 0.2437, 0.5], ["Rh", "8l", 0, 0.2528, 0.1688], ["Ga", "2d", 0.5, 0, 0.5], ["Ga", "4i", 0, 0, 0.332], ["Ga", "4j", 0.5, 0, 0.1593]], "relaxed_in": "r²SCAN", "starting_structure": "a calculated one from the Alexandria database"}, "values": {"mean_charges_e": {"Co": 0.46, "Rh": -0.64, "Ga": 0.67}, "mean_basin_volumes_Å3": {"Co": 10.5, "Rh": 16.1, "Ga": 10.7}}, "ground_state": {"method": "r²SCAN", "program": "our DFT code", "energy_above_hull_meV_per_atom": 0, "magnetic_order": "ferromagnetic", "kind_of_order_is_decided_in_this_method": false}, "notes_on_the_results": {"notes": ["The remaining notes are on the crystal's structure and ground state.", "The magnetic order is undecided, since the states that were compared may fill their orbitals differently."]}, "run_times": {"this_property": ["Our DFT code, r²SCAN single point with Bader charges (12 atoms, 540 k-points, spin-polarised): 44 s on 16 vCPUs (AMD EPYC)."]}}